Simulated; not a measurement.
{"formula": "Ba2Zn3Al", "space_group": "Cm", "property": "optical response and colour of a metal", "method": {"name": "r²SCAN", "program": "dft", "known_error": "In our tests on 21 metals, its reflectance near 633 nm missed the measured one by 4 percentage points in the median, but by 19 to 28 in copper, TiN and AuAl₂, and in an earlier test by 38 in VN."}, "notes": ["The spectrum is that of independent particles, without local fields or spin–orbit coupling. The free electrons' damping isn't calculated, but taken as 0.1 eV. The transitions between bands are smeared by 0.1 eV, and their lifetimes, which would smooth peaks and dips, are left out.", "A reflectance is a flat surface's at normal incidence, and the colour is that of its mirror reflection in daylight. They and ε are means over polarisations. The film is free-standing and has that mean ε, and the sunlight is AM1.5G. The sphere is far smaller than the wavelength, and a value for a range is a mean over photon energy.", "The lowest plasmon is taken as the first energy at which ε₁ rises through zero with an ε₂ under 2, or under 5 if that zero is sharp. The strongest peak of energy loss can lie far higher. Over 8 eV ε₁ often grazes zero, so the plasmon can be many eV wide, and another zero could have counted. Its energy hasn't been tested against measurement."], "structure": {"cell": {"a": 11.352, "b": 4.596, "c": 8.103, "beta": 128.76}, "sites": [["Ba", "2a", 0, 0, 0], ["Ba", "2a", 0.1183, 0, 0.6669], ["Zn", "2a", 0.3423, 0, 0.5111], ["Zn", "2a", 0.4141, 0, 0.2525], ["Zn", "2a", 0.7723, 0, 0.1551], ["Al", "2a", 0.7077, 0, 0.4192]], "relaxed_in": "r²SCAN", "starting_structure": "a calculated one from the Alexandria database"}, "values": {"unscreened_plasma_energy_of_free_electrons_eV": 3.13, "least_unscreened_plasma_energy_over_polarisations_eV": 2.44, "polarisation_of_plasmon_and_onset": "in the direction in which the crystal conducts best", "lowest_plasmon_eV": 9.88, "interband_onset_eV": null, "reflectance_percent": {"450 nm": 48, "550 nm": 50, "633 nm": 53, "650 nm": 54}, "permittivity_at_633_nm": {"ε1": -2.8, "ε2": 14}, "interband_ε2": {"0.5 eV": 50, "0.75 eV": 49, "1 eV": 35, "1.25 eV": 24, "1.5 eV": 20, "2 eV": 14, "3 eV": 11, "5 eV": 3.9}, "plasmonic_quality_−ε1/ε2_at_633_nm": 0.2, "colour_CIELAB": {"L*": 76, "a*": 2, "b*": 2, "C*": 3}, "sunlight_absorbed_by_an_opaque_piece_percent": 43, "daylight_through_a_10_nm_film_percent": 34, "width_of_hyperbolic_range_eV": 0.0, "absorption_of_a_small_sphere_in_water_um2_per_um3": {"400 to 700 nm": 21, "700 to 1350 nm": 6.5}, "mean_interband_ε2_from_800_to_2500_nm": 35}, "ground_state": {"method": "r²SCAN", "program": "dft", "energy_above_hull_meV_per_atom": 30, "magnetic_order": "none"}, "notes_on_the_results": {"notes": ["The free electrons' plasma energy is 3.13 eV (3.6 at 25° from a, 3.3 along b and 2.4 at 14° from c). The plasmon is given for light polarised in the direction in which the crystal conducts best. With the transitions between bands, the lowest plasmon lies at 9.88 eV, where that polarisation's ε₁ rises through zero and ε₂, with the free electrons' part, is 0.62.", "For light polarised in the direction in which the crystal conducts best, the ε₂ of the transitions between bands is already over 1 at 0.3 eV, the lowest energy that is looked at, so no onset is given. A clear window, in which it stays under 1 just above the plasmon, is looked for only where the plasmon lies under 5 eV.", "At 633 nm, by axis, ε is −7.2 + 13i along b, −2.7 + 13i at 14° from a and 1.5 + 14i at 25° from c. Depending on the polarisation, the reflectance runs from 49 to 60%, a contrast of 12 points by the unrounded values.", "The absorption of a small sphere of it in water has no strong, clear peak between 0.5 and 5 eV, but rises to 138 μm² per μm³ by 5 eV. The sphere's plasmon needs ε₁ near −3.5 and a small ε₂.", "From 1.11 eV to 3.33 eV, ε₁ is negative for one polarisation and positive for another, and that is the widest of several such stretches. But to count as hyperbolic it has to be larger in size than ε₂ in both, and no such range is 0.05 eV wide. Within that stretch it comes nearest at 1.72 eV, where ε is −12 + 19i along b and 2.9 + 15i at 21° from c."]}, "run_times": {"this_property": ["r²SCAN single point with independent-particle optics (6 atoms, 384 k-points, 96-point k-mesh for the optics, 87 bands, k·p interpolation between the k-points): 78 s on 4 vCPUs (AMD EPYC)."]}}